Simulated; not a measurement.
{"formula": "Zr2Fe2Ir2GaAl", "space_group": "P-4m2", "property": "electric field gradients and quadrupole couplings", "method": {"name": "r²SCAN", "program": "dft", "known_error": "These runs use the DFT code's usual PAW data, as the ground state did."}, "notes": ["The gradients are for atoms at rest. Vzz is the tensor's principal value of largest size. A coupling is the size of eQVzz/h, for the isotope's tabulated quadrupole moment Q (Stone, IAEA, INDC(NDS)-0833, 2021). A site's number counts its element's sites in the structure's order.", "Spin–orbit coupling is left out, which can move the gradients at and beside Ir. In our tests it moved some heavy elements' by next to nothing, and Bi's in Bi₂Se₃ by over half.", "The gradients are those of the magnetic state, whose order, uneven filling of the orbitals or slight distortion can give a site a gradient or an asymmetry that the structure's symmetry forbids. Where it makes a site's atoms differ, the largest is given. An NQR line leaves out the hyperfine field of that order, which would split it.", "The remaining notes are on the crystal's structure and ground state.", "r²SCAN puts the magnetic metals Cr, Fe and Co too low in energy beside many of their compounds, so one that has been made can seem unstable, most of all where that element is among its competing phases.", "r²SCAN can give a metal moments that are too large, or that the real one lacks, and can choose the wrong order."], "caution": "Some of these results are doubtful; see the notes after them.", "values": {"sites": {"Zr1": {"Vzz_1e21_V_per_m2": -2.52, "asymmetry": 0.0, "isotope": "91Zr", "quadrupole_coupling_size_MHz": 10.7, "highest_NQR_line_MHz": 3.22}, "Zr2": {"Vzz_1e21_V_per_m2": 4.51, "asymmetry": 0.0, "isotope": "91Zr", "quadrupole_coupling_size_MHz": 19.2, "highest_NQR_line_MHz": 5.76}, "Fe": {"Vzz_1e21_V_per_m2": -6.73, "asymmetry": 0.17}, "Ir": {"Vzz_1e21_V_per_m2": -1.94, "asymmetry": 0.31, "Vzz_axis": "at right angles to c", "isotope": "191Ir", "quadrupole_coupling_size_MHz": 38.2, "highest_NQR_line_MHz": 19.4}, "Ga": {"Vzz_1e21_V_per_m2": 0.89, "asymmetry": 0.0, "isotope": "69Ga", "quadrupole_coupling_size_MHz": 3.7, "highest_NQR_line_MHz": 1.85}, "Al": {"Vzz_1e21_V_per_m2": -0.12, "asymmetry": 0.0, "isotope": "27Al", "quadrupole_coupling_size_MHz": 0.42, "highest_NQR_line_MHz": 0.126}}}, "structure": {"cell": {"a": 4.458, "c": 6.21}, "sites": [["Zr", "1a", 0, 0, 0], ["Zr", "1c", 0.5, 0.5, 0.5], ["Fe", "2g", 0, 0.5, 0.2518], ["Ir", "2g", 0, 0.5, 0.7421], ["Ga", "1b", 0.5, 0.5, 0], ["Al", "1d", 0, 0, 0.5]], "relaxed_in": "r²SCAN", "starting_structure": "a calculated one from the Open Quantum Materials Database"}, "ground_state": {"method": "r²SCAN", "program": "dft", "energy_above_hull_meV_per_atom": 146, "magnetic_order": "antiferromagnetic"}, "notes_on_the_results": {"notes": ["By Löwdin's projections in the DFT code, Ir's d orbitals hold 8.04 electrons, and dxy + dx²−y² − (dxz + dyz)/2 − dz² is −0.02, with z along the axis of Vzz. These counts move charge from anions to cations, so they compare only between sites with like neighbours, and to about 0.03 electron. A positive imbalance makes Vzz more positive, but uneven p orbitals, which aren't counted, often outweigh it.", "The gradient at Ir is less sure than the known error says.", "At Zr1, Zr2, Fe, Ga and Al, a coarser mesh of k-points may change the gradient by up to a quarter, or by 0.04 × 10²¹ V/m² where it is small."]}, "run_times": {"this_property": ["r²SCAN single point with electric field gradients (8 atoms, 3,042 k-points, spin-polarised): 3.2 min on 16 vCPUs (Intel Xeon).", "r²SCAN single point with electric field gradients on a coarser k-mesh as a check (8 atoms, 1,400 k-points, spin-polarised): 2.9 min on 4 vCPUs (Intel Xeon).", "r²SCAN single point (8 atoms, 720 k-points, spin-polarised): 1.9 min on 16 vCPUs (Intel Xeon).", "Together these used 94 vCPU-minutes."]}}